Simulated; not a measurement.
{"series": "Guests making the same hops into vacancies of amorphous Zr₄₁Si₁₁N₄₈, in which only the guest changes", "guest": "Na", "host": "amorphous Zr₄₁Si₁₁N₄₈", "what": "One Na atom on a site of Zr, hopping into a vacancy of that site's element beside it. A real glass needn't diffuse by vacancies, which can close up, above all when it's warm.", "method": "Plane-wave PAW DFT in our DFT code, in neutral cells at the host's own lattice, with a Gaussian smearing of 0.1 eV and no vibrational terms. r²SCAN relaxed the atoms to about 0.025 eV/Å, and ran climbing-image elastic bands to 0.06, at the one k-point (¼, ¼, ¼) and without the program's default test that a top has only one unstable direction. Its energies are single points with a search for lower electronic states, on a shifted 2×2×2 mesh, with a smooth cutoff centred on 510 eV, and are extrapolated to no smearing. PBEsol and RPBE have the same structures, scaled to the host's volume in that functional, with no relaxation or search of their own, so a very low barrier can come out negative. They start from r²SCAN's state, or for a foreign guest from V to Ni afresh, with a moment on it.", "search": "The learned potential PET-MAD-S 1.6 tried 24 random vacancies, each with up to three of its nearest like atoms. 19 stayed open at both ends of a hop with a barrier, and each took its easiest such hop. r²SCAN ran 11 of them for the host's own atom, and these are among those that it confirmed. So they aren't a fair sample of all its sites, and probably favour that atom over a guest. A guest starts from that atom's band. The potential also relaxed three bowed paths for it, and r²SCAN ran the lowest that went another way, if that was about as low. Other neighbours' hops, and the vacancy's way back round the guest, weren't tried.", "definitions": "The substitution energy is that of exchanging a host atom for the guest, with both elements as reservoirs. It and the binding count from any lower state to which the host relaxed once its atom was put back (host_settled_by_eV). A vacancy's formation energy is against its own element too. The binding is positive where the guest makes the vacancy cheaper to form. The barrier is the path's top over its start. The activation over the host's own atom is the guest's barrier, less that atom's on the same hop and less the binding. An element's reference is its crystal, relaxed in each functional: body-centred cubic Na; hexagonal close-packed Zr. A rate is (kT/h) exp(−barrier/kT), with that prefactor assumed, for a guest that is already at the start. It ignores the hop back, and so is no rate of diffusion. Neighbours lie within 0.45 Å of the sum of the two covalent radii. Charges and volumes are Bader's, and are null where the program warned of unstable basins at or beside the guest, and for Be, whose charges proved erratic. Moments are Hirshfeld's, and in a host that is otherwise no magnet a small one on the cell alone may be an artefact. atoms_near lists those within 3.6 Å of the guest, by their x, y and z from it in Å. band is at the one k-point, and gives each image's distance of the guest from its start in Å, and its energy in eV. Of the other bands, an unfinished one was usually stopped as too high, so its top is no saddle, and one to no well ends under 0.05 eV below its top. band's_warnings are the program's own codes. estimated_change_at_a_relaxed_volume_eV comes from the pressures and the bulk modulus, and isn't included in any value.", "lab_check": "This sort of host hasn't been checked. In metallic glasses, changes between guests in the main method's mean activation over the host's own atom missed those in measured activation energies of diffusion by 105% of their size.", "known_errors": "Sites differ, and one guest's barriers in one host scatter by a median 60% of their mean. A missed path leaves a barrier too high. Twice as many bowed paths from another seed moved 48 barriers by a mean of 0.000 eV (0.0% of their mean size). Going from the one k-point to the mesh moved 1309 barriers of voids and vacancies by a mean of 0.05 eV (5% of their mean size), and a 3×3×3 mesh then moved 16 voids' barriers by a mean of 0.02 eV (1% of their mean size). VASP's r²SCAN, on the same structures, differed from 23 barriers by a mean of 0.005 eV (0.5% of their mean size). The test of a top's order left 13 voids' barriers unchanged, 12 of them in metallic glasses. Three more, in trial cells of nitrides, gave no comparison, as the repeat found a lower start. No larger cell was tried.", "the_host": {"cells": "3 periodic cells with no surface, chosen from four or five for a low energy and no strong Bragg peak, though so small a cell can be partly ordered or demixed. Learned potentials quenched them from the melt (NEP89, under 1 GPa, at about 100 and 500 K/ps; PET-MAD-S 1.6 at about 200 K/ps), with springs to keep hot anions from pairing. The learned PET-MAD-S 1.6 annealed each briefly and kept whichever of 430 or more local disturbances, swaps of unlike atoms among them, lowered it, and r²SCAN relaxed it to about zero stress. Such a glass can still settle further, and a deposited film can be more porous, less pure or crystalline.", "atoms_in_a_cell": {"N": 54, "Si": 12, "Zr": 46}, "in_r²SCAN_without_spin": {"density_g_cm3": 5.44, "one_cell's_rough_bulk_modulus_GPa": 140, "states_at_the_Fermi_level_per_eV_and_atom": 0.15}}, "over_the_hops": {"on_Zr_sites": {"substitution_energy_eV": {"count": 4, "mean": {"r²SCAN": 2.55, "PBEsol": 2.96, "RPBE": 2.53}, "r²SCAN's_range": [1.71, 3.1], "r²SCAN's_standard_error": 0.31, "methods'_agreement_beyond_0.05_eV": {"on_each_member's_sign": {"agree": 4, "disagree": 0}, "on_each_pair's_order": {"agree": 5, "disagree": 1}}}, "activation_over_the_host's_own_atom_eV": {"count": 3, "mean": {"r²SCAN": -1.13, "PBEsol": -1.31, "RPBE": -1.17}, "r²SCAN's_range": [-1.66, -0.66], "r²SCAN's_standard_error": 0.29, "methods'_agreement_beyond_0.05_eV": {"on_each_member's_sign": {"agree": 3, "disagree": 0}, "on_each_pair's_order": {"agree": 3, "disagree": 0}}}}}, "hops": [{"hop": 1, "cell": 1, "between_sites_of": "Zr", "substitution_energy_eV": {"r²SCAN": 2.52, "PBEsol": 2.86, "RPBE": 2.49}, "activation_over_the_host's_own_atom_eV": {"r²SCAN": -1.66, "PBEsol": -1.82, "RPBE": -1.72}, "barrier_of_the_host's_own_atom_eV": {"r²SCAN": 2.61, "PBEsol": 2.78, "RPBE": 2.51}, "vacancy's_formation_energy_with_no_guest_eV": {"r²SCAN": 1.91, "PBEsol": 2.04, "RPBE": 1.53}, "in_r²SCAN": {"with_no_vacancy": {"distance_from_the_site_Å": 0.5, "neighbours": {"N": {"count": 3, "shortest_Å": 2.28, "mean_Å": 2.29}, "Si": {"count": 1, "shortest_Å": 2.78, "mean_Å": 2.78}, "Zr": {"count": 9, "shortest_Å": 3.01, "mean_Å": 3.42}}, "charge_e": 0.82, "volume_Å³": 7.9, "moment_μB": 0.0}, "at_the_start": {"neighbours": {"N": {"count": 4, "shortest_Å": 2.33, "mean_Å": 2.49}, "Si": {"count": 1, "shortest_Å": 2.79, "mean_Å": 2.79}, "Zr": {"count": 7, "shortest_Å": 3.15, "mean_Å": 3.43}}, "charge_e": 0.83, "volume_Å³": 8.5, "moment_μB": 0.0}, "at_the_top": {"neighbours": {"N": {"count": 2, "shortest_Å": 2.16, "mean_Å": 2.22}, "Si": {"count": 1, "shortest_Å": 2.97, "mean_Å": 2.97}, "Zr": {"count": 6, "shortest_Å": 3.04, "mean_Å": 3.35}}, "charge_e": 0.82, "volume_Å³": 9.1, "moment_μB": 0.0, "cell's_moment_μB": 0.4, "atoms_near": "N 2.07 0.32 -0.54; N -1.90 -0.32 1.20; Si 0.03 2.10 2.10; Zr -2.88 -0.75 -0.59; Zr 2.90 0.81 1.22; Si -1.21 -3.02 -0.36; Zr -1.05 -0.52 3.07; Zr -0.48 -1.83 -2.76; Zr -2.80 1.59 1.52; N -0.05 -2.38 2.67; N -2.36 -0.80 -2.58"}, "moving_most_across_the_top": "the guest", "at_the_end": {"neighbours": {"N": {"count": 2, "shortest_Å": 2.19, "mean_Å": 2.28}, "Si": {"count": 2, "shortest_Å": 2.9, "mean_Å": 2.93}, "Zr": {"count": 8, "shortest_Å": 3.08, "mean_Å": 3.5}}, "charge_e": 0.82, "volume_Å³": 8.7, "moment_μB": 0.0, "cell's_moment_μB": 0.8}, "jump_Å": 2.45, "neighbours_left_behind": 5, "other_atoms_that_moved_over_1_Å": [], "band": [[0.0, 0.0], [0.2, 0.04], [0.6, 0.19], [0.9, 0.36], [1.2, 0.49], [1.7, 0.56], [2.1, 0.52], [2.5, 0.48]], "moved_with_spin": false, "rise_in_the_cell's_pressure_from_start_to_top_GPa": 0.33, "estimated_change_at_a_relaxed_volume_eV": {"barrier": -0.01}}}, {"hop": 2, "cell": 2, "between_sites_of": "Zr", "substitution_energy_eV": {"r²SCAN": 2.88, "PBEsol": 3.49, "RPBE": 2.96}, "activation_over_the_host's_own_atom_eV": {"r²SCAN": -0.66, "PBEsol": -0.92, "RPBE": -0.78}, "barrier_of_the_host's_own_atom_eV": {"r²SCAN": 2.05, "PBEsol": 2.2, "RPBE": 1.78}, "vacancy's_formation_energy_with_no_guest_eV": {"r²SCAN": 2.21, "PBEsol": 2.77, "RPBE": 2.02}, "in_r²SCAN": {"with_no_vacancy": {"distance_from_the_site_Å": 0.1, "neighbours": {"N": {"count": 5, "shortest_Å": 2.28, "mean_Å": 2.32}, "Si": {"count": 1, "shortest_Å": 2.98, "mean_Å": 2.98}, "Zr": {"count": 9, "shortest_Å": 2.95, "mean_Å": 3.28}}, "charge_e": 0.81, "volume_Å³": 6.8, "moment_μB": 0.0, "cell's_moment_μB": 0.3}, "at_the_start": {"neighbours": {"N": {"count": 5, "shortest_Å": 2.24, "mean_Å": 2.39}, "Si": {"count": 1, "shortest_Å": 2.9, "mean_Å": 2.9}, "Zr": {"count": 9, "shortest_Å": 3.11, "mean_Å": 3.41}}, "charge_e": 0.83, "volume_Å³": 7.4, "moment_μB": 0.0, "cell's_moment_μB": 0.8, "atoms_near": "N 1.09 -1.55 -1.20; N -0.13 -0.71 2.15; N -1.61 1.83 -0.15; N 2.13 0.62 1.11; N 0.98 1.41 -1.83; Si -2.22 -1.16 -1.45; Zr -0.98 1.03 2.77; Zr -1.17 1.91 -2.18; Zr 2.81 1.23 -0.71; Zr 1.89 -1.29 2.19; Zr 1.25 -0.39 -2.98; Zr -3.33 0.78 0.24"}, "at_the_top": {"neighbours": {"N": {"count": 2, "shortest_Å": 2.12, "mean_Å": 2.16}, "Si": {"count": 1, "shortest_Å": 2.59, "mean_Å": 2.59}, "Zr": {"count": 8, "shortest_Å": 3.17, "mean_Å": 3.51}}, "charge_e": 0.81, "volume_Å³": 8.7, "moment_μB": 0.0, "cell's_moment_μB": 0.8, "atoms_near": "N 0.49 0.60 1.97; N 1.62 -0.32 -1.47; Si -1.79 0.21 -1.86; Zr 0.73 -2.00 -2.35; Zr 2.51 0.08 2.02; N -1.03 3.06 -0.26; Zr -0.39 2.38 2.38; N 2.68 1.96 0.96; Zr -0.21 -0.73 3.41; Zr -2.85 2.09 0.04; N -0.37 -3.41 -1.05"}, "moving_most_across_the_top": "the guest", "at_the_end": {"neighbours": {"N": {"count": 4, "shortest_Å": 2.22, "mean_Å": 2.52}, "Si": {"count": 1, "shortest_Å": 2.91, "mean_Å": 2.91}, "Zr": {"count": 6, "shortest_Å": 2.97, "mean_Å": 3.27}}, "charge_e": 0.83, "volume_Å³": 8.3, "moment_μB": 0.0, "cell's_moment_μB": 0.9}, "jump_Å": 2.52, "neighbours_left_behind": 9, "other_atoms_that_moved_over_1_Å": [], "band": [[0.0, 0.0], [0.2, 0.04], [0.5, 0.17], [0.8, 0.4], [1.1, 0.55], [1.5, 0.62], [1.8, 0.58], [2.1, 0.49], [2.3, 0.42], [2.5, 0.39]], "moved_with_spin": false, "rise_in_the_cell's_pressure_from_start_to_top_GPa": 0.11, "estimated_change_at_a_relaxed_volume_eV": {"barrier": 0.0}}}, {"hop": 3, "cell": 2, "between_sites_of": "Zr", "no_barrier": "The guest hardly rests at its start, as its path rises by under 0.05 eV, on the band or in the single points.", "no_binding": "The pair falls from its start with hardly any barrier, so that is no resting place.", "substitution_energy_eV": {"r²SCAN": 1.71, "PBEsol": 2.17, "RPBE": 1.86}, "barrier_of_the_host's_own_atom_eV": {"r²SCAN": 0.39, "PBEsol": 0.32, "RPBE": 0.45}, "vacancy's_formation_energy_with_no_guest_eV": {"r²SCAN": 4.47, "PBEsol": 4.95, "RPBE": 3.87}, "in_r²SCAN": {"with_no_vacancy": {"distance_from_the_site_Å": 0.3, "neighbours": {"N": {"count": 5, "shortest_Å": 2.41, "mean_Å": 2.49}, "Zr": {"count": 9, "shortest_Å": 2.97, "mean_Å": 3.25}}, "charge_e": 0.82, "volume_Å³": 7.7, "moment_μB": 0.0}, "at_the_start": {"neighbours": {"N": {"count": 4, "shortest_Å": 2.22, "mean_Å": 2.51}, "Zr": {"count": 7, "shortest_Å": 3.06, "mean_Å": 3.23}}, "charge_e": 0.83, "volume_Å³": 8.3, "moment_μB": 0.0, "cell's_moment_μB": 0.7, "atoms_near": "N -0.37 -0.76 2.05; N 0.09 -1.77 -1.74; N 0.43 2.32 1.18; N 2.52 -0.69 0.58; N 1.56 1.51 -1.98; Zr -2.05 -1.16 -1.97; Zr -0.25 1.09 2.90; Zr 0.81 -0.18 -3.02; Zr 0.77 3.06 -0.81; Si -1.45 1.86 -2.26; Zr 2.22 -2.27 -0.93; Zr 2.48 1.66 1.45; Zr 1.59 -2.07 2.15; N 1.09 -3.28 0.47"}}}, {"hop": 4, "cell": 3, "between_sites_of": "Zr", "doubts": ["Some of these results are doubtful; see the notes after them."], "substitution_energy_eV": {"r²SCAN": 3.1, "PBEsol": 3.29, "RPBE": 2.8}, "barrier_of_the_host's_own_atom_eV": {"r²SCAN": 2.83, "PBEsol": 2.83, "RPBE": 2.58}, "vacancy's_formation_energy_with_no_guest_eV": {"r²SCAN": 5.22, "PBEsol": 5.4, "RPBE": 4.23}, "in_r²SCAN": {"with_no_vacancy": {"distance_from_the_site_Å": 0.1, "neighbours": {"N": {"count": 5, "shortest_Å": 2.3, "mean_Å": 2.42}, "Zr": {"count": 10, "shortest_Å": 3.2, "mean_Å": 3.57}}, "charge_e": 0.85, "volume_Å³": 8.3, "moment_μB": 0.0}, "at_the_start": {"neighbours": {"N": {"count": 5, "shortest_Å": 2.24, "mean_Å": 2.4}, "Zr": {"count": 7, "shortest_Å": 3.15, "mean_Å": 3.49}}, "charge_e": 0.85, "volume_Å³": 8.2, "moment_μB": 0.0, "cell's_moment_μB": 0.7, "atoms_near": "N 0.64 1.25 1.74; N -1.97 -0.49 1.10; N 0.99 1.03 -1.81; N 1.56 -1.51 0.96; N -1.61 -0.85 -2.07; Zr 1.44 -0.31 2.78; Zr -2.95 -1.08 -0.41; Zr -0.89 1.04 -2.98"}, "at_the_top": {"neighbours": {"N": {"count": 5, "shortest_Å": 2.24, "mean_Å": 2.41}, "Zr": {"count": 7, "shortest_Å": 3.15, "mean_Å": 3.51}}, "charge_e": 0.85, "volume_Å³": 8.3, "moment_μB": 0.0, "cell's_moment_μB": 0.9, "atoms_near": "N 0.63 1.22 1.77; N -1.96 -0.56 1.07; N 0.93 1.10 -1.83; N 1.51 -1.58 0.97; N -1.63 -0.93 -2.08; Zr 1.43 -0.35 2.79; Zr -2.97 -1.14 -0.41; Zr -0.89 1.03 -2.99"}, "moving_most_across_the_top": "Si, 5.6 Å from the guest", "at_the_end": {"neighbours": {"N": {"count": 6, "shortest_Å": 2.36, "mean_Å": 2.54}, "Si": {"count": 2, "shortest_Å": 3.1, "mean_Å": 3.11}, "Zr": {"count": 6, "shortest_Å": 3.3, "mean_Å": 3.61}}, "charge_e": 0.86, "volume_Å³": 8.2, "moment_μB": 0.0, "cell's_moment_μB": 0.7}, "jump_Å": 3.37, "neighbours_left_behind": 9, "other_atoms_that_moved_over_1_Å": ["Si 1.6"], "band": [[0.0, 0.0], [0.1, 0.06], [0.0, 0.05], [0.1, 0.05], [0.0, 0.2], [0.0, -0.49], [0.5, -0.5], [1.5, -0.21], [2.2, -0.12], [3.0, -0.76], [3.4, -0.99]], "moved_with_spin": false, "rise_in_the_cell's_pressure_from_start_to_top_GPa": 0.21, "estimated_change_at_a_relaxed_volume_eV": {"barrier": -0.04}}, "notes_on_the_results": {"doubts": ["The motion across the top is chiefly that of other atoms, so the barrier of the hopping atom's own step may differ.", "At the end, a host atom lies over 1 Å from its place in the hop of the host's own atom."]}}], "run_times": ["r²SCAN relaxations and elastic bands in our DFT code, for a hop into a vacancy, 4 runs (111 atoms): 23 to 46 s each on one H200.", "searches for lower electronic states, and single points in r²SCAN, PBEsol and RPBE, in our DFT code, 7 runs (111 to 112 atoms): 25 to 129 s each on one H200.", "a search for paths on the learned potential PET-MAD-S 1.6, 4 runs (111 atoms): 547 to 780 s each on 4 vCPUs (AMD EPYC).", "r²SCAN relaxations and elastic bands in our DFT code, for a hop into a vacancy, 4 runs (111 atoms): 23 to 38 s each on one H100.", "searches for lower electronic states, and single points in r²SCAN, PBEsol and RPBE, in our DFT code, 8 runs (111 to 112 atoms): 29 to 130 s each on one H100.", "r²SCAN relaxations in our DFT code, of a guest on the host's site, 4 runs (112 atoms): 127 to 307 s each on 8 vCPUs (AMD EPYC 9755, Intel Xeon).", "r²SCAN relaxation of an element's crystal in our DFT code, 2 runs (1 to 2 atoms): 8 to 12 s each on 8 vCPUs (AMD EPYC).", "PBEsol relaxation of an element's crystal in our DFT code, 2 runs (1 to 2 atoms): 6 to 8 s each on 8 vCPUs (AMD EPYC).", "RPBE relaxation of an element's crystal in our DFT code, 2 runs (1 to 2 atoms): 7 to 9 s each on 8 vCPUs (AMD EPYC)."]}